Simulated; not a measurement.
{"formula": "LaIClF", "space_group": "R3m", "property": "relaxed structure and formation energy", "method": {"name": "r²SCAN+rVV10", "program": "dft", "known_error": "On layered crystals in our tests, it missed measured formation enthalpies by 0.08 eV per atom and volumes by 1.9% on average. Its competing phases and elements may have used any of our builds. Put on one zero, their energies agreed within 0.13 meV per atom in nine of ten, but about one magnetic run in fifty ended in another state."}, "notes": ["A learned potential took the relaxation's first steps, and DFT finished it. No distortion of lower symmetry was looked for, except any that an order of spins or orbitals brings, so the crystal may be unstable against one.", "The values with spin–orbit coupling rest on a further run, with no atom moved. All the others leave it out.", "The hull is built from a list of measured and predicted phases of these elements, in the same method. Most of those were relaxed by a learned potential and then loosely by DFT, which in a few left the potential's cell as it was.", "Our list of phases has no other structure of this formula, so none was compared.", "The gap of a halide in r²SCAN+rVV10 is typically 25 to 35% too narrow, by our tests.", "With spin–orbit coupling a gap in r²SCAN+rVV10 is usually too narrow, so it needn't be nearer the real one than the gap without."], "values": {"formation_energy_eV_per_atom": -3.063, "energy_above_hull_meV_per_atom": 23, "cohesive_energy_eV_per_atom": 5.03, "band_gap_eV": 3.32, "gap_is_direct": false, "least_direct_gap_eV": 3.35, "density_g_per_cm3": 4.83, "volume_Å3_per_atom": 27.51, "magnetic_order": "none", "formation_energy_with_spin_orbit_eV_per_atom": -3.057, "band_gap_with_spin_orbit_eV": 2.98, "least_direct_gap_with_spin_orbit_eV": 3.02, "dimensions_of_bonding": 2, "is_polar": true, "nearest_neighbours_Å": {"La–F": 2.44, "Cl–F": 2.97, "La–I": 3.33}, "neighbours": {"La": "3 F at 2.44 Å, 3 Cl at 2.98 Å and 3 I at 3.33 Å", "I": "3 La at 3.33 Å", "Cl": "3 F at 2.97 Å and 3 La at 2.98 Å", "F": "3 La at 2.44 Å"}, "lowest_mixture_of_other_formulas": [{"formula": "LaICl2", "space_group": "P2_1/m", "share_of_atoms": 0.5, "formation_energy_eV_per_atom": -2.512, "structure_is_from": "OQMD"}, {"formula": "LaIF2", "space_group": "R-3m", "share_of_atoms": 0.5, "formation_energy_eV_per_atom": -3.66, "structure_is_from": "our own calculations"}], "energy_above_that_mixture_meV_per_atom": 23}, "structure": {"cell": {"a": 4.226, "c": 21.346}, "sites": [["La", "3a", 0, 0, 0], ["I", "3a", 0, 0, 0.4396], ["Cl", "3a", 0, 0, 0.2533], ["F", "3a", 0, 0, 0.6661]], "relaxed_in": "r²SCAN+rVV10", "before_relaxation": {"source": "a calculated one from the Alexandria database", "space_group": "R3m", "cell": {"a": 4.258, "c": 23.329}, "sites": [["La", "3a", 0, 0, 0], ["I", "3a", 0, 0, 0.4309], ["Cl", "3a", 0, 0, 0.2597], ["F", "3a", 0, 0, 0.6664]]}}, "notes_on_the_results": {"notes": ["Through its 3 I, 3 Cl and 3 F, La shares faces with 6 La.", "The strongest bonds, judged by their lengths, form layers, and the shortest contact between those is I–Cl at 3.98 Å.", "The formation energy is relative to double hcp La, solid I₂, Cl₂ molecules and F₂ molecules.", "No moments survive from a start with parallel spins.", "The band gap is indirect, from Γ to the zone-boundary point k = (0, 0, 1.5). The least direct gap lies at the zone-boundary point k = (0, 0, 1.5). Here k is in the reciprocal axes of the conventional cell."]}, "run_times": {"relaxation_and_ground_state": ["The learned potential PET-MAD, first guess at the structure, which DFT may not use (4 atoms): 8 s on 4 vCPUs (AMD EPYC).", "r²SCAN+rVV10 single point, 2 runs (4 atoms): 6 s (64 k-points) and 12 s (81 k-points, spin-polarised) on 4 vCPUs (Intel Xeon).", "r²SCAN+rVV10 relaxation, 2 runs (4 atoms): 18 s (81 k-points, 7 steps) and 19 s (392 k-points, 2 steps) on 4 vCPUs (Intel Xeon).", "r²SCAN+rVV10 single point with band energies, 2 runs (4 atoms, 108 k-points): 11 s (bands at 14 k-points) and 18 s (bands at 68 k-points) on 4 vCPUs (Intel Xeon).", "r²SCAN+rVV10+SOC single point with band energies (4 atoms, 64 k-points, bands at 6 k-points): 11 s on 4 vCPUs (Intel Xeon).", "r²SCAN+rVV10+SOC single point with band energies (4 atoms, 64 k-points, with a search for the band edges over many further k-points): 7 s on 16 vCPUs (Intel Xeon).", "Together these used 8.7 vCPU-minutes."]}}